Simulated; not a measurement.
{"formula": "RaV2(P2O7)2", "space_group": "P-1", "property": "relaxed structure and formation energy", "method": {"name": "r²SCAN+U (U = 1 eV on V)", "program": "dft", "known_error": "On oxides and halides with a U in our tests, it missed measured formation enthalpies by 0.03 eV per atom and volumes by 1% on average."}, "notes": ["DFT took every step of the relaxation. No distortion of lower symmetry was looked for, except any that an order of spins or orbitals brings, so the crystal may be unstable against one.", "The values with spin–orbit coupling rest on a further run, with no atom moved and the spins started along c. All the others leave it out.", "The hull is built from a list of measured and predicted phases of these elements, in the same method. Most of those were relaxed by a learned potential and then loosely by DFT, which in a few left the potential's cell as it was.", "The energies of the metals with a U, and of O₂, F₂ and Cl₂, each have a shift that is fitted to measured formation enthalpies.", "A label such as P1 counts that element's sites, in the structure's order.", "The formation energy is relative to bcc Ra, V's fitted energy, black P (measured enthalpies usually start from red P or else from white P, which lies higher) and O₂'s fitted energy.", "Our list of phases has no other structure of this formula, so none was compared.", "Nearly all the compounds of Ra from which the hull is built are copies of like elements' compounds, so a missing competing phase is likelier than usual.", "Radium has no stable isotope, so this crystal is radioactive.", "In our tests on oxides, the gap in r²SCAN with a U missed measured ones by 0.5 eV on average, and was about as often too wide as too narrow.", "r²SCAN+U can choose the wrong magnetic order, or give one to a crystal that really has none."], "caution": "Some of these results are doubtful; see the notes after them.", "structure": {"cell": {"a": 6.192, "b": 6.347, "c": 7.982, "alpha": 96.72, "beta": 100.91, "gamma": 105.45}, "sites": [["Ra", "1a", 0, 0, 0], ["V", "2i", 0.3793, 0.6919, 0.2319], ["P", "2i", 0.1863, 0.4719, 0.8102], ["P", "2i", 0.4844, 0.2456, 0.3346], ["O", "2i", 0.0612, 0.6694, 0.2584], ["O", "2i", 0.2233, 0.6429, 0.9709], ["O", "2i", 0.2579, 0.6065, 0.6622], ["O", "2i", 0.3188, 0.3609, 0.2454], ["O", "2i", 0.334, 0.3144, 0.8397], ["O", "2i", 0.4365, 0.021, 0.2215], ["O", "2i", 0.4796, 0.2344, 0.5208]], "relaxed_in": "r²SCAN+U (U = 1 eV on V)", "before_relaxation": {"source": "a guess, made by putting other elements into another crystal's structure, with its cell estimated from like compounds, by learned potentials and a fit to DFT's volumes", "space_group": "P-1", "cell": {"a": 6.216, "b": 6.342, "c": 8.009, "alpha": 96.42, "beta": 101.29, "gamma": 105.89}, "sites": [["Ra", "1a", 0, 0, 0], ["V", "2i", 0.3757, 0.6868, 0.2313], ["P", "2i", 0.1901, 0.4712, 0.8142], ["P", "2i", 0.4799, 0.2422, 0.3318], ["O", "2i", 0.0576, 0.6697, 0.255], ["O", "2i", 0.2262, 0.6399, 0.9753], ["O", "2i", 0.2649, 0.6132, 0.6713], ["O", "2i", 0.3129, 0.3537, 0.2397], ["O", "2i", 0.3351, 0.3125, 0.8385], ["O", "2i", 0.4253, 0.0149, 0.2232], ["O", "2i", 0.4855, 0.2426, 0.5199]]}}, "values": {"formation_energy_eV_per_atom": -2.701, "energy_above_hull_meV_per_atom": 0, "band_gap_eV": 1.54, "gap_is_direct": false, "least_direct_gap_eV": 1.58, "density_g_per_cm3": 3.84, "volume_Å3_per_atom": 13.91, "magnetic_order": "ferromagnetic", "kind_of_order_is_decided_in_this_method": false, "net_moment_μB_per_formula_unit": 4.0, "formation_energy_with_spin_orbit_eV_per_atom": -2.7, "band_gap_with_spin_orbit_eV": 1.54, "dimensions_of_bonding": 3, "is_polar": false, "nearest_neighbours_Å": {"P–O": 1.5, "V–O": 1.95, "Ra–O": 2.84}, "neighbours": {"Ra": "10 O at 2.84 to 3.15 Å", "V": "6 O at 1.95 to 2.07 Å [VO₆ octahedron, angles 82 to 96°]", "P1 and P2": "4 O at 1.50 to 1.62 Å", "O1, O2, O4, O5 and O6": "1 P at 1.51 to 1.53 Å, 1 V at 1.97 to 2.07 Å (P–O–V 128 to 142°) and 1 Ra at 2.84 to 3.15 Å", "O3": "2 P at 1.60 and 1.62 Å (125° apart)", "O7": "1 P at 1.50 Å and 1 V at 1.95 Å (P–O–V 153°)"}, "shortest_distances_of_other_pairs_Å": {"Ra–P": 3.47, "Ra–V": 3.8}, "lowest_mixture_of_other_formulas": [{"formula": "VPO4", "space_group": "Cmcm", "share_of_atoms": 0.571, "formation_energy_eV_per_atom": -2.574, "structure_is_from": "the Materials Project"}, {"formula": "RaP2O6", "space_group": "P2_12_12_1", "share_of_atoms": 0.429, "formation_energy_eV_per_atom": -2.814, "structure_is_by_analogy": true}], "energy_above_that_mixture_meV_per_atom": -24}, "notes_on_the_results": {"notes": ["Another state ties with parallel spins, which are shown by convention.", "The lowest orders that were compared lie within 1 meV per magnetic atom of each other, so in this method the crystal would order only below about 10 K, if at all, unless other pairs of spins couple more strongly.", "Through its 10 O, Ra shares faces with 2 V, edges with 4 P, and corners with 4 V and 2 P. Through its 6 O, V shares a face with 1 Ra, and corners with 2 Ra and 6 P. Through its 4 O, P1 shares an edge with 1 Ra, and corners with 1 Ra, 3 V and 1 P (P–O–P 125°). Through its 4 O, P2 shares an edge with 1 Ra, and corners with 3 V and 1 P (P–O–P 125°).", "The relaxed crystal is itself among the listed phases, one built by analogy with a form of BaV₂P₄O₁₄.", "The magnetic order is undecided, since the lowest states are too close to rank with confidence.", "The gap depends on the order: in r²SCAN+U and on the same k-points, another state, with opposed spins and no net moment, has a gap that is 0.18 eV wider.", "Occupations of the d shells' natural orbitals, out of 1 for each spin, with U = 1 eV on V: V, majority 0.99 × 2, 0.23, 0.20, 0.13 and minority 0.20, 0.18, 0.10, 0.06 × 2.", "The electrons with a U may settle in several states, and this is the lowest that a search found in this cell.", "The band gap is indirect, from Γ to a point near k = (0.57, −0.39, 0.14). Both edges of the gap belong to the majority spin. The least direct gap within one spin lies at the zone-boundary point k = (0.5, 0, −0.5). Here k is in the reciprocal axes of the conventional cell."]}, "run_times": {"relaxation_and_ground_state": ["r²SCAN+U single point, 28 runs (spin-polarised): from 14 s (21 atoms, 24 k-points, light settings) to 2.0 min (84 atoms, 6 k-points, light settings) on 16 vCPUs, summing to 15 min.", "r²SCAN+U single point, 3 runs (21 atoms, light settings): from 20 s (24 k-points) to 28 s (18 k-points, spin-polarised) on 4 vCPUs (AMD EPYC), summing to 76 s.", "r²SCAN+U search for the lowest filling of the orbitals, 2 runs (21 atoms, 12 k-points, spin-polarised, light settings): 18 s to 2.5 min each on 4 vCPUs (AMD EPYC).", "r²SCAN+U relaxation (21 atoms, 36 k-points, spin-polarised, 11 steps): 3.6 min on 16 vCPUs (AMD EPYC).", "r²SCAN+U single point with band energies, 4 runs (21 atoms, spin-polarised): from 22 s (24 k-points, bands at 16 k-points) to 1.7 min (144 k-points, bands at 156 k-points) on 16 vCPUs, summing to 4.0 min.", "r²SCAN+U+SOC single point with band energies (21 atoms, 24 k-points, bands at 16 k-points): 2.8 min on 16 vCPUs (AMD EPYC).", "Together these used 7.1 vCPU-hours."]}}